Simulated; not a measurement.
{"formula": "Sr2NiCu3Sb4", "space_group": "P-4m2", "property": "plasma frequency and Fermi velocity", "method": {"name": "r²SCAN", "program": "The DFT code and BoltzTraP2 26.3.1", "known_error": "In our tests on 28 metals, its plasma frequencies missed the measured ones by 13% in the median and were mostly too high, most of all in the magnets Fe and FeSn, at 1.7 and 2.6 times the measured."}, "notes": ["BoltzTraP2 interpolated the bands from 3969 irreducible k-points. The sums over the Fermi surface are at 300 K, without spin–orbit coupling. The plasma frequency is Drude's, unscreened. All electrons are taken to have one mean free path λ, which isn't calculated. Correlations that make electrons heavier are left out."], "structure": {"cell": {"a": 4.562, "c": 10.576}, "sites": [["Sr", "2g", 0, 0.5, 0.2361], ["Ni", "1a", 0, 0, 0], ["Cu", "1b", 0.5, 0.5, 0], ["Cu", "2g", 0, 0.5, 0.6337], ["Sb", "1c", 0.5, 0.5, 0.5], ["Sb", "1d", 0, 0, 0.5], ["Sb", "2g", 0, 0.5, 0.8777]], "relaxed_in": "r²SCAN", "starting_structure": "a calculated one from the Alexandria database"}, "values": {"plasma_frequency_eV": 4.32, "rms_fermi_velocity_1e5_m_per_s": 6.0, "resistivity_times_mean_free_path_1e-16_ohm_m2": 17.6, "lowest_plasma_frequency_eV": 2.82, "highest_plasma_frequency_eV": 4.9, "resistivity_times_mean_free_path_along_best_axis_1e-16_ohm_m2": 14.1, "resistivity_times_mean_free_path_along_worst_axis_1e-16_ohm_m2": 34.9}, "ground_state": {"method": "r²SCAN", "program": "dft", "energy_above_hull_meV_per_atom": 67, "magnetic_order": "none"}, "notes_on_the_results": {"notes": ["The plasma frequency is 4.90 eV in the ab plane and 2.82 along c, with a root mean square of 4.32. On their own k-mesh, these sums have 0.44 states per eV and atom at the Fermi level.", "The resistivity times λ is 14.1 × 10⁻¹⁶ Ω m² in the ab plane and 34.9 along c, with a harmonic mean of 17.6."]}, "run_times": {"this_property": ["r²SCAN single point with band energies (10 atoms, 196 k-points, bands at 40 k-points): 33 s on 4 vCPUs (AMD EPYC).", "r²SCAN single point with band energies, 14 runs (10 atoms, 196 k-points): from 15 s (bands at 105 k-points) to 52 s (bands at 992 k-points) on 16 vCPUs (AMD EPYC), summing to 8.7 min.", "BoltzTraP2, band interpolation and Boltzmann transport, 5 runs (10 atoms, 6 bands): from 4 s (40 irreducible k-points) to 19 s (1,470 irreducible k-points) on 4 vCPUs (AMD EPYC), summing to 42 s.", "BoltzTraP2, band interpolation and Boltzmann transport (10 atoms, 6 bands, 3,969 irreducible k-points): 93 s on 32 vCPUs (AMD EPYC).", "Together these used 3.2 vCPU-hours."]}}